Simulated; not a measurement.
{"film": "MoSi2", "face": "hexagonal MoSi₂(10-11)", "precursor": "Mo(N(CH3)2)4", "co_reactants": ["Si2H6"], "about": "A calculated cycle of thermal atomic layer deposition (ALD), in growth on one face of the film itself, so it says nothing of nucleation on another material. Its values are calculated, and use a measurement only where they say so. The precursor and the process may never have been tried, and volatility wasn't calculated. * marks an adsorbed species, (g) a gas and (s) a solid. Formulas show which atoms are joined, and no multiple bonds.", "caveat": "In rev-vdW-DF2's tests of this slab with Cl, CO and an adatom, a finer k-mesh than the energies' moved an energy of adsorption by up to 0.02 eV (1.5%), a wider cell (where the site was the same) by 0.02 eV (1.3%), and more held layers by 0.03 eV (2.0%), where the percentages are of those energies' mean size. The solid MoSi2 of a cycle's reactions is the usual form, against which this one's static energy is +0.028 eV an atom in rev-vdW-DF2. The film is taken to be this form of the crystal, though it may grow in another, or be amorphous.", "series": ["Thermal ALD on hexagonal MoSi₂(10-11) with Si2H6, in which the metal's precursor changes", "Thermal ALD on hexagonal MoSi₂(10-11) from Mo(N(CH3)2)4, in which the co-reactant changes", "Thermal ALD from Mo(N(CH3)2)4 and Si2H6, in which the film or its face changes"], "conditions": "Mo(N(CH3)2)4 at 10 Pa for 2 s, then Si2H6 at 100 Pa for 10 s, each followed by 5 s in vacuum.", "method": {"slab": "The slab was cut from the crystal at rev-vdW-DF2's lattice (a = 4.612, c = 6.600 Å), and is 6.8 Å thick, with its lowest 45% of atoms held and Si outermost. In rev-vdW-DF2 it had the lowest surface energy, by only 0.7%, of 24 endings of 6 low-index faces that aren't polar, each in its smallest cell, at chemical potentials midway between those of the film's equilibria with its two neighbouring solids.", "dft": "Plane-wave PAW DFT in our DFT code. Each adsorbed fragment and each step was calculated alone on a slab about 11 to 14 Å wide. Learned potentials proposed poses and paths, and rev-vdW-DF2 gave the structures and the adsorbates' harmonic vibrations. r²SCAN+rVV10, optB88-vdW and RPBE are single points on those. optB88-vdW is close kin to rev-vdW-DF2, so their agreement shows little. RPBE has no dispersion, and can leave a molecule unbound on those structures, which acts as a false barrier to its landing, so its kinetics means little for bulky precursors.", "network": "The steps were listed by rule: the loss of each ligand, the scissions of small fragments, chosen transfers of H and of ligands, and the ways to volatile products. A step outside that list may be faster. A metal complex or silane that any of our cycles doses is taken only in the pose in which it lands, even where a step makes it on the face. Some have a form that is lower by 0.2 to about 2 eV, so such a step can be far too slow. A larger ligand breaks down only by the one or two routes that a rough search with the learned potential PET-MAD found easiest, and takes H in one order. That choice matters: for one Ru precursor, adding other cycles' carbon fragments cut the growth 7 to 600 times, and the precursor's own deposition thousands of times.", "rates": "Harmonic transition-state theory, on the adsorbates' own modes less a saddle's lowest, with those under 50 cm⁻¹ raised to that, and ideal gases with their full entropy. There's no tunnelling, and equivalent paths count once. Diffusion and a molecule's landing in its adsorbed state are assumed to have no barrier. An atom joins or leaves a solid, with no barrier, as a bare adatom. On a flat face a lone one usually lies well above the solid, so the last ligand may leave more easily at a real step or island. A metal atom can also do so with one of the face's O, as at a kink, and in a further run with one halogen. Either can give etching, which may or may not be real. Where DFT's layers of a compound film's own elements, or of Al or Zn, gather into islands, atoms also pass straight between those and the solids, which can speed etching as well as growth, though a step's values are a lone adatom's. Other atoms first have to leave theirs.", "simulation": "Our own mean-field rate equations, with 15 sites a nm² and nothing fitted to measurements, ran from the clean face for up to 100 cycles. Residues can go on building up for thousands, so even a growth that isn't marked as still changing may later fall, or stop. By-products never return, one with a metal, Si or B but no C or H leaves no faster than its vapour pressure in that functional allows (where it isn't also a reactant, and the calculated solids and 100 Pa of O2 can make it up; RPBE's is often many powers of ten above the others', and can give false etching), and the face keeps its structure. In a cycle, residues stay on top and block the face, and a solid that their chemical potentials favour is only noted. The precursor was also run by itself, on the steps that all its cycles on this face share, and once more with its metal's carbides, nitrides, oxides and phosphides free to grow and one atomic layer of the film within reach. Any carbon of its own can also become graphite, with no barrier, in a third such run, and in no other. In those three its own O, and its N except on a nitride, are crowded as its other fragments are. No other solid has a surface of its own, so the model can miss the growth of an oxide that ends a real window. The cycles ended sooner only where they repeated exactly, or were very slow to integrate. Any others are marked as still changing if their deposit varied by over 5% plus 0.005 atoms a nm² in the last 30, unless they swing. A swing's mean can depend on the time steps. The metal and each calculated compound of the film's two elements can grow, with no barrier to nucleation or to mixing, though a bare metal atom reaches a compound only through its pure solid, and one atomic layer of the earlier film can react in each cycle, or in the whole of a reactant's run by itself. Many windows rest on that depth. Si or B that nothing takes up stays adsorbed, so its dose limits itself by assumption. Bare foreign adatoms that are under 1e-20 a site name no solid, unless the face also holds islands of them, or bare carbon chains.", "crowding": "A fragment's binding weakens as in DFT's layers of it, or of one with the same two or more atoms other than H, and steeply beyond the densest, which a small cell can make too sharp for a large ligand. Any other, and NH3, is raised by the layer's spreading pressure times its van der Waals footprint, and if it's volatile by at most its binding. Any attraction in DFT's layers is left out, unless single atoms gather into islands. A gas with a calculated vapour pressure counts as volatile above 1e-4 Pa, a sharp switch that can itself start or stop the growth. Only this cycle's own layers lend their curves, so another cycle on this face may crowd the same fragment differently. A molecule that may lie on top of the layer takes almost no room, so one that evaporates slowly can pile up past a layer. A metal complex's saddle is raised as its reactants are, and any other by the mean of its two sides. There are no hydrogen bonds between unlike species, so NH3 and H2O are hindered too much. In 5678 of our rev-vdW-DF2 calculations of a fragment or a saddle in a layer of another, made after this rule was chosen, the mean rise was 0.52 eV, and 0.80 eV by this rule, whose mean error was 0.50 eV (77% of the rises' mean size). 40% of those layers were of O, CO, Cl or F, and 75% on pure metals. A full layer can jam, since a step's products need their whole size in it, which can give a false lack of growth. Growth can be very sensitive to those sizes: making one residue 7% smaller cut one cycle's a hundredfold, and giving fragments that differ only in H their own sizes, in place of one, moved some onsets by over 200 K, in several functionals alike. The model also assumes that H crowds only H, that bare metal atoms crowd only each other, that a co-reactant's own O, N, halogen, Si, B, Al or Zn species crowd only each other (but for O beside a halide or oxide precursor), and that all the rest crowd each other. In DFT's layers those groups do crowd each other. The assumption stands in for a real layer's defects and for reactions on top of it, so the groups' amounts can add up to more than a real face holds. One further run has a single group. Where a layer was calculated in two cells, and its lone fragment binds more strongly in the wider one than in the narrower, that gain is left out, as is any smaller repulsion."}, "checks_against_measurements": ["This model missed our pass mark against published processes (70% of each outcome right, and temperatures within 50 K, better than guessing their median and 75% in order). So did an earlier version, whose cases guided its changes. It ran at its own doses, on flat faces, and is fitted to no case, but wasn't built blind to any. Growth counted, self-limited or not, at any temperature that the paper tried, unless one foreign solid stayed favoured. The figures are rev-vdW-DF2's. Its new cases are too few for a pass. Of 6 processes that grew the metal, it grew it in 3, but all of those are just old cases with one more dose. In 6 that grew an oxide or a nitride, it grew no metal, but nothing else either. For 7 precursors, its temperatures of decomposition were a mean 219 K from the published ones (42% of the absolute temperature; +162 K with its sign), or 120 K (23%; +40 K) if their carbon can become graphite, against 85 K for guessing their median. Many of the published ones are only upper bounds, and one is disputed. On the old cases, which are no test of the changes, it grew the metal in 19 of the 24 that did (RPBE in 4, and rev-vdW-DF2 in 2 if every adsorbate crowds every other), and wrongly in 3 of the 11 that didn't. It was off by 78 K (16%; +58 K) in 18 lowest reported temperatures of growth, against 47 K for guessing, and by 267 K (50%; +255 K) in 8 of decomposition, or 126 K (24%; +37 K) with graphite, against 86 K. Temperatures outside 50 to 650 °C count as those ends, and without graphite 9 of the 15 precursors didn't decompose below 650 °C. Most of the processes that grew the metal burn the ligands of Ru, Rh or Ir, and none confirms the model's growth from a chloride, or of a silicide or an aluminide.", "The model also missed our pass mark on published processes for Co, Cu, Ni, Pt, W and four nitrides, with no silicide or aluminide among them. They were listed beforehand, but the model was then changed after runs on closely related cycles, and a few weren't calculated. In rev-vdW-DF2 it grew the metal in 13 of 15 that did (7 if every adsorbate crowds every other, and 4 in RPBE), though two of those were only a Cu precursor's own decomposition. The count stayed at 13 until more of nitrogen's steps were added, which made it 14, but that came after these results had been seen, so the gain is no test. It grew the metal in just 2 of 12 more that had been set aside as poorer tests. It grew a conducting nitride in 2 of 10 that did, and only from 450 °C. Of 28 that gave an oxide, another nitride or nothing, it wrongly grew the conductor in 11 (4 with that crowding), and nothing in 14. With O₂ or O₃ as the only co-reactant, all 12 processes of Co, Cu, Ni and W really gave oxides, but it gave the metal in 7. It was off by a mean 122 K (23% of the absolute temperature; +89 K with its sign) in 11 lowest reported temperatures of growth, most of all on the nitrides, against 79 K for guessing their median. In 11 temperatures of decomposition, many only bounds and none on Cu or Ni, it was off by 264 K (51%; +264 K), or 135 K (26%; +84 K) with graphite, against 66 K. Those figures count as 650 °C the 2 that didn't grow below that, and the 7 that didn't decompose (1 with graphite).", "Against the tabulated enthalpies of 26 whole reactions of 12 precursors (halides, carbonyls and RuO₄), for each molecule of precursor, the mean absolute error was 1.57 eV (47% of the mean size) in rev-vdW-DF2, 1.59 (47%) in r²SCAN+rVV10, 1.94 (57%) in optB88-vdW and 1.76 (52%) in RPBE. Every one was too far uphill in every method, so the methods' spread doesn't show this error. VASP repeated three of them in all but RPBE, and was a further 0.05 to 0.36 eV uphill (2% to 13% of the error). In rev-vdW-DF2, 93 differences between them of over 0.3 eV (5.1 on average) were 15% off, and 95% had the right sign. So rev-vdW-DF2 missed our pass mark (0.5 eV and 15%). For 3 that burn two precursors' ligands, the mean absolute error was 5.53 eV (8.9% of the mean size) in rev-vdW-DF2, 4.46 (7.1%) in r²SCAN+rVV10, 5.67 (9.1%) in optB88-vdW and 4.88 (7.8%) in RPBE. So rev-vdW-DF2 missed our pass mark (the same).", "Against 15 barriers of small molecules on Ru, Rh, Ir and NiAl, derived from measurements (three are those of functionals that match molecular beams, one of them RPBE), the mean absolute error was 0.41 eV (46% of the mean size) in rev-vdW-DF2, 0.50 (55%) in r²SCAN+rVV10, 0.35 (39%) in optB88-vdW and 0.16 (18%) in RPBE. On average rev-vdW-DF2 put the 7 from the gas 0.56 eV (77%) too low, the 5 splittings on the surface 0.29 eV (31%) too low and the 3 recombinations 0.28 eV (22%) too high. In rev-vdW-DF2, 29 differences between them of over 0.2 eV (0.87 on average) were 58% off, and 86% had the right sign. So rev-vdW-DF2 missed our pass mark (0.2 eV and 25%, with differences under 50% off and 85% right in sign). RPBE met it. Trends between faces are barely tested. No measured case had a halogen, a precursor or a large ligand, or was on Mo or a silicide.", "Against 9 binding energies of H, O and small molecules on Ru, Rh and Ir, derived from measurements, the mean absolute error was 0.33 eV (29% of the mean size) in rev-vdW-DF2, 0.49 (43%) in r²SCAN+rVV10, 0.33 (29%) in optB88-vdW and 0.29 (25%) in RPBE. In rev-vdW-DF2, all of them were too strong. RPBE's error is mostly that of NH₃ and two alkanes, which it binds too weakly or not at all. In rev-vdW-DF2, 7 differences between them of over 0.2 eV (0.61 on average) were 25% off, and 100% had the right sign. So rev-vdW-DF2 missed our pass mark (0.2 eV and 25%, with differences under 50% off and 85% right in sign). Trends between faces are barely tested. No measured case had a halogen, a precursor or a large ligand, or was on Mo or a compound."], "this_network": {"fragments": 57, "steps": {"with a saddle": 83, "with no saddle on their lowest proposed path": 4, "with an estimated top": 4}, "layers": 16}, "how_steps_are_given": "All are for the bare face, and count from reactants that lie apart, so crowding changes them. A rate is the constant times each reactant's coverage, and a landing's is for one site at its dose's pressure. The lists of fastest steps rank only scissions, chosen transfers and desorption, and not additions or most other reverse steps, which may be faster.", "cycle": {"simulation": "rev-vdW-DF2's at 50 °C", "outcome": "self-limited growth, off the film's composition", "its last cycle's balance for each Mo atom, to two figures, without traces but with side reactions, which an endless supply of gas can make huge": "Mo(N(CH3)2)4(g) + 0.33 Si2H6(g) → 0.19 Mo5Si3(s) + 0.043 MoSi2(s) + 2.9 HN(CH3)2(g) + 1.1 CH3NCH2(g) + 0.14 H2(g)", "route": "One closed route along that cycle's net flows, for one unit of Mo5Si3. Others run beside it, so its net reaction needn't be the balance.", "net": {"reaction": "5 Mo(N(CH3)2)4(g) + 3/2 Si2H6(g) → Mo5Si3(s) + 29/2 HN(CH3)2(g) + 11/2 CH3NCH2(g)", "electronic energy, and free energy at 200, 300 and 400 °C with each gas at 1 bar, in eV": {"rev-vdW-DF2": [-5.31, -14.76, -16.77, -18.76], "r²SCAN+rVV10": [-5.38, -14.82, -16.84, -18.82], "optB88-vdW": [-3.33, -12.78, -14.8, -16.78], "RPBE": [-7.89, -17.34, -19.35, -21.34]}, "by_other_methods": {"about": "Enthalpy at 298 K, partly from measurement. The gases and the solid's free atoms are in each method, in Gaussians, with rev-vdW-DF2's vibrations. It has no spin–orbit coupling, whose lowering of a heavy atom would put deposition further downhill. No rate or simulation uses it. Against the tabulated enthalpies of 12 reductions of gaseous halides and oxides by H₂, the mean absolute error was 0.46 eV (20% of the mean size) in ωB97M-V, 0.55 (23%) in ωB97M(2) and 0.35 (15%) in CCSD(T). So ωB97M-V missed our pass mark (0.5 eV and 15%). On the 26 reactions by which the slabs' methods were checked, the mean absolute error was 0.72 eV (21% of the mean size) in ωB97M-V, 0.85 (25%) in ωB97M(2) and 0.32 (9.4%) in CCSD(T). On the 3 that burn ligands, the mean absolute error was 1.68 eV (2.7% of the mean size) in ωB97M-V, 1.68 (2.7%) in ωB97M(2) and 0.32 (2.1%) in CCSD(T) (on the 1 that gave a value). No scored case had Rh or Ir.", "enthalpy_at_25_°C_eV": {"CCSD(T)": -9.05, "ωB97M-V": -10.08, "ωB97M(2)": -7.88}}}, "doses": [{"dose": "Mo(N(CH3)2)4", "sum": "5 Mo(N(CH3)2)4(g) + 4 H* → 5 Mo(N(CH3)2)* + 19/2 HN(CH3)2(g) + 11/2 CH3NCH2(g)", "steps": [{"step": "Mo(N(CH3)2)4(g) → Mo(N(CH3)2)4*", "times": "5", "rev-vdW-DF2": [-2.5, 0.0, 3.7, 3.6, 3.6], "r²SCAN+rVV10": [-2.89, 0.0, 3.7, 3.6, 3.6], "optB88-vdW": [-2.49, 0.0, 3.7, 3.6, 3.6], "RPBE": [0.35, 0.35, -12.0, -11.0, -10.2]}, {"step": "Mo(N(CH3)2)4* → Mo(N(CH3)2)3* + N(CH3)2*", "times": "5", "note": "In DFT further bonds parted beyond its top.", "rev-vdW-DF2": [-1.49, 0.11, 12.0, 12.1, 12.3], "r²SCAN+rVV10": [-1.71, 0.1, 12.1, 12.2, 12.4], "optB88-vdW": [-1.37, 0.11, 11.9, 12.1, 12.2], "RPBE": [-1.63, 0.03, 12.9, 12.9, 12.9], "bonds_at_the_saddle": "Mo–N 2.98 Å", "log10_prefactor": 13.1}, {"step": "Mo(N(CH3)2)3* → Mo(N(CH3)2)2* + N(CH3)2*", "times": "5", "rev-vdW-DF2": [-1.12, 0.07, 11.9, 12.0, 12.1], "r²SCAN+rVV10": [-0.97, 0.12, 11.4, 11.6, 11.8], "optB88-vdW": [-1.09, 0.06, 12.0, 12.1, 12.2], "RPBE": [-1.15, 0.0, 13.0, 13.1, 13.1], "bonds_at_the_saddle": "Mo–N 2.87 Å", "log10_prefactor": 12.6}, {"step": "Mo(N(CH3)2)2* → Mo(CH3NCH2)(N(CH3)2)* + H*", "times": "11/2", "rev-vdW-DF2": [-0.02, 0.88, 5.0, 6.4, 7.5], "r²SCAN+rVV10": [-0.13, 0.85, 5.4, 6.7, 7.7], "optB88-vdW": [0.02, 0.99, 3.9, 5.5, 6.7], "RPBE": [-0.12, 0.77, 6.2, 7.4, 8.3], "bonds_at_the_saddle": "C–H 1.57 Å", "log10_prefactor": 14.2}, {"step": "Mo(CH3NCH2)(N(CH3)2)* → Mo(N(CH3)2)* + CH3NCH2*", "times": "11/2", "note": "Its top isn't a converged saddle, but is held where a learned potential's was.", "rev-vdW-DF2": [-0.33, 0.18, 10.7, 11.0, 11.2], "r²SCAN+rVV10": [-0.5, 0.11, 11.4, 11.6, 11.7], "optB88-vdW": [-0.38, 0.14, 11.2, 11.4, 11.5], "RPBE": [-0.31, 0.08, 11.7, 11.8, 11.9], "log10_prefactor": 12.6}, {"step": "Mo(N(CH3)2)* + N(CH3)2* → Mo(N(CH3)2)2*", "times": "1/2", "note": "Its top isn't a converged saddle, but is held where a learned potential's was.", "rev-vdW-DF2": [0.24, 0.66, 5.4, 6.6, 7.5], "r²SCAN+rVV10": [0.42, 0.81, 3.8, 5.3, 6.4], "optB88-vdW": [0.2, 0.61, 6.0, 7.1, 7.9], "RPBE": [0.55, 0.77, 4.3, 5.7, 6.7], "log10_prefactor": 12.5}, {"step": "N(CH3)2* + H* → HN(CH3)2*", "times": "19/2", "rev-vdW-DF2": [0.26, 1.16, 1.7, 3.8, 5.3], "r²SCAN+rVV10": [0.35, 1.31, 0.1, 2.5, 4.2], "optB88-vdW": [0.25, 1.15, 1.8, 3.9, 5.4], "RPBE": [0.13, 0.99, 3.6, 5.3, 6.6], "bonds_at_the_saddle": "N–H 1.44 Å", "log10_prefactor": 14.0}, {"step": "HN(CH3)2* → HN(CH3)2(g)", "times": "19/2", "rev-vdW-DF2": [1.27, 1.27, 4.7, 6.8, 8.3], "r²SCAN+rVV10": [1.4, 1.4, 3.4, 5.7, 7.4], "optB88-vdW": [1.28, 1.28, 4.6, 6.8, 8.2], "RPBE": [0.43, 0.43, 13.0, 13.1, 13.1], "log10_prefactor": 18.0}, {"step": "CH3NCH2* → CH3NCH2(g)", "times": "11/2", "rev-vdW-DF2": [1.97, 1.97, -1.7, 1.8, 4.2], "r²SCAN+rVV10": [2.22, 2.22, -4.4, -0.5, 2.3], "optB88-vdW": [1.99, 1.99, -1.9, 1.6, 4.1], "RPBE": [0.94, 0.94, 9.3, 10.8, 11.9], "log10_prefactor": 19.1}]}, {"dose": "Si2H6", "sum": "5 Mo(N(CH3)2)* + 3/2 Si2H6(g) → Mo5Si3(s) + 5 HN(CH3)2(g) + 4 H*", "steps": [{"step": "Mo(N(CH3)2)* → Mo* + N(CH3)2*", "times": "5", "rev-vdW-DF2": [0.43, 0.83, 3.0, 4.6, 5.7], "r²SCAN+rVV10": [0.62, 0.86, 2.7, 4.3, 5.5], "optB88-vdW": [0.43, 0.82, 3.2, 4.7, 5.8], "RPBE": [0.76, 1.03, 0.9, 2.8, 4.2], "bonds_at_the_saddle": "Mo–N 3.19 Å", "log10_prefactor": 11.9}, {"step": "Si2H6(g) → Si2H6*", "times": "3/2", "rev-vdW-DF2": [-0.39, 0.0, 5.0, 5.0, 4.9], "r²SCAN+rVV10": [-0.36, 0.0, 5.0, 5.0, 4.9], "optB88-vdW": [-0.46, 0.0, 5.0, 5.0, 4.9], "RPBE": [0.19, 0.19, 0.7, 1.2, 1.7]}, {"step": "Si2H6* → SiH3SiH2* + H*", "times": "3/2", "rev-vdW-DF2": [-1.16, 0.24, 9.5, 10.0, 10.2], "r²SCAN+rVV10": [-1.44, 0.23, 9.6, 10.0, 10.3], "optB88-vdW": [-0.91, 0.26, 9.3, 9.7, 10.1], "RPBE": [-0.65, 0.4, 7.8, 8.5, 9.0], "bonds_at_the_saddle": "Si–H 1.52 Å", "log10_prefactor": 12.0}, {"step": "SiH3SiH2* → SiH2* + SiH3*", "times": "3/2", "note": "In DFT further bonds parted beyond its top.", "rev-vdW-DF2": [-0.61, 0.25, 11.2, 11.7, 12.1], "r²SCAN+rVV10": [-0.65, 0.37, 9.9, 10.6, 11.2], "optB88-vdW": [-0.51, 0.31, 10.5, 11.1, 11.6], "RPBE": [-0.59, 0.13, 12.5, 12.7, 13.0], "bonds_at_the_saddle": "Si–Si 2.52 Å", "log10_prefactor": 13.9}, {"step": "SiH3* → SiH2* + H*", "times": "3/2", "rev-vdW-DF2": [-0.45, 0.0, 12.7, 12.7, 12.7], "r²SCAN+rVV10": [-0.49, 0.0, 12.7, 12.7, 12.7], "optB88-vdW": [-0.33, 0.01, 12.7, 12.7, 12.7], "RPBE": [-0.4, 0.0, 12.7, 12.7, 12.7], "bonds_at_the_saddle": "Si–H 1.77 Å", "log10_prefactor": 12.7}, {"step": "SiH2* → SiH* + H*", "times": "3", "note": "Its lowest proposed path had no saddle. Any further barrier is the height of a pose on that path over the lowest one.", "rev-vdW-DF2": [-0.53, 0.01, 12.9, 13.0, 13.1], "r²SCAN+rVV10": [-0.62, 0.01, 12.9, 13.0, 13.1], "optB88-vdW": [-0.54, 0.02, 12.8, 12.9, 13.0], "RPBE": [-0.53, 0.0, 13.0, 13.1, 13.1], "log10_prefactor": 13.1}, {"step": "SiH* → Si* + H*", "times": "3", "rev-vdW-DF2": [-0.17, 0.6, 7.2, 8.2, 9.0], "r²SCAN+rVV10": [-0.27, 0.7, 6.1, 7.4, 8.2], "optB88-vdW": [-0.17, 0.62, 7.0, 8.0, 8.8], "RPBE": [-0.13, 0.63, 6.9, 8.0, 8.8], "bonds_at_the_saddle": "Si–H 1.64 Å", "log10_prefactor": 13.5}, {"step": "N(CH3)2* + H* → HN(CH3)2*", "times": "5", "values": "as above"}, {"step": "HN(CH3)2* → HN(CH3)2(g)", "times": "5", "values": "as above"}, {"step": "Mo* → Mo(s)", "times": "5", "reaction_energy_eV": {"rev-vdW-DF2": -1.06, "r²SCAN+rVV10": -1.18, "optB88-vdW": -0.98, "RPBE": -0.94}}, {"step": "1/2 Mo(s) + Si* → 1/2 MoSi2(s)", "times": "10", "reaction_energy_eV": {"rev-vdW-DF2": -0.29, "r²SCAN+rVV10": -0.3, "optB88-vdW": -0.24, "RPBE": -0.3}}, {"step": "5/7 MoSi2(s) → 1/7 Mo5Si3(s) + Si*", "times": "7", "reaction_energy_eV": {"rev-vdW-DF2": 0.16, "r²SCAN+rVV10": 0.15, "optB88-vdW": 0.11, "RPBE": 0.16}}]}]}, "competing_reactions": {"fastest_steps_of_each_reactant_and_ligand": {"Mo(N(CH3)2)4*": [{"step": "Mo(N(CH3)2)4* → Mo(N(CH3)2)3* + N(CH3)2*", "values": "as above"}, {"step": "Mo(N(CH3)2)4* + H* → Mo(N(CH3)2)3* + HN(CH3)2*", "note": "Its top isn't a converged saddle, but is held where a learned potential's was. In DFT further bonds parted beyond its top.", "rev-vdW-DF2": [-1.23, 1.03, 5.1, 6.9, 8.2], "r²SCAN+rVV10": [-1.36, 1.28, 2.4, 4.7, 6.3], "optB88-vdW": [-1.12, 1.02, 5.1, 6.9, 8.2], "RPBE": [-1.5, 0.96, 5.9, 7.5, 8.7], "log10_prefactor": 15.9}, {"step": "Mo(N(CH3)2)4* → Mo(CH3NCH2)(N(CH3)2)3* + H*", "rev-vdW-DF2": [-0.44, 1.08, 4.8, 6.6, 7.8], "r²SCAN+rVV10": [-0.62, 1.26, 2.9, 4.9, 6.4], "optB88-vdW": [-0.39, 0.97, 6.0, 7.5, 8.6], "RPBE": [-0.34, 0.69, 8.9, 10.0, 10.7], "bonds_at_the_saddle": "C–H 1.71 Å", "log10_prefactor": 16.0}, {"step": "Mo(N(CH3)2)4* → Mo(N(CH3)2)4(g)", "rev-vdW-DF2": [2.5, 2.5, -1.8, 2.5, 5.6], "r²SCAN+rVV10": [2.89, 2.89, -5.9, -0.8, 2.7], "optB88-vdW": [2.49, 2.49, -1.6, 2.7, 5.7], "RPBE": [-0.35, 0.0, 13.0, 13.1, 13.1], "log10_prefactor": 24.6}], "Si2H6*": [{"step": "Si2H6* → Si2H6(g)", "rev-vdW-DF2": [0.39, 0.39, 11.2, 11.7, 12.1], "r²SCAN+rVV10": [0.36, 0.36, 11.5, 12.0, 12.3], "optB88-vdW": [0.46, 0.46, 10.4, 11.1, 11.5], "RPBE": [-0.19, 0.0, 13.0, 13.1, 13.1], "log10_prefactor": 15.2}, {"step": "Si2H6* → SiH3SiH2* + H*", "values": "as above"}, {"step": "Si2H6* → 2 SiH3*", "rev-vdW-DF2": [-1.31, 0.82, 3.4, 4.8, 5.8], "r²SCAN+rVV10": [-1.61, 0.82, 3.4, 4.8, 5.8], "optB88-vdW": [-1.08, 0.94, 2.1, 3.8, 4.9], "RPBE": [-0.85, 1.11, 0.3, 2.2, 3.6], "bonds_at_the_saddle": "Si–Si 2.36 Å", "log10_prefactor": 12.0}], "N(CH3)2*": [{"step": "N(CH3)2* → CH3NCH2* + H*", "rev-vdW-DF2": [-0.11, 1.08, 3.0, 4.8, 6.0], "r²SCAN+rVV10": [-0.21, 1.1, 2.9, 4.7, 5.9], "optB88-vdW": [-0.16, 1.04, 3.5, 5.2, 6.4], "RPBE": [0.12, 1.12, 2.7, 4.5, 5.8], "bonds_at_the_saddle": "C–H 1.63 Å", "log10_prefactor": 14.3}]}, "the_precursor_alone": {"about": "One dose and purge of the precursor on the clean face at 400 °C, in rev-vdW-DF2's simulation.", "gases_given_off_less_taken_up_per_nm2": {"CH3NCH2(g)": 66000, "HN(CH3)2(g)": 53000, "C2H4(g)": 97, "NH3(g)": 75, "HCN(g)": 45}, "left_on_each_nm2": {"N*": 5.8, "C*": 0.085}, "one_of_its_routes": "Mo(N(CH3)2)4(g) → Mo(s) + 2 HN(CH3)2(g) + 2 CH3NCH2(g)", "steps": [{"step": "Mo(N(CH3)2)4(g) → Mo(N(CH3)2)4*", "values": "as above"}, {"step": "Mo(N(CH3)2)4* → Mo(N(CH3)2)3* + N(CH3)2*", "values": "as above"}, {"step": "Mo(N(CH3)2)3* → Mo(N(CH3)2)2* + N(CH3)2*", "values": "as above"}, {"step": "Mo(N(CH3)2)2* → Mo(CH3NCH2)(N(CH3)2)* + H*", "values": "as above"}, {"step": "Mo(CH3NCH2)(N(CH3)2)* → Mo(N(CH3)2)* + CH3NCH2*", "values": "as above"}, {"step": "Mo(N(CH3)2)* → Mo* + N(CH3)2*", "values": "as above"}, {"step": "N(CH3)2* → CH3NCH2* + H*", "values": "as above"}, {"step": "N(CH3)2* + H* → HN(CH3)2*", "times": "2", "values": "as above"}, {"step": "HN(CH3)2* → HN(CH3)2(g)", "times": "2", "values": "as above"}, {"step": "CH3NCH2* → CH3NCH2(g)", "times": "2", "values": "as above"}, {"step": "Mo* → Mo(s)", "values": "as above"}]}, "by_thermodynamics": {"Mo(N(CH3)2)4": {"reaction": "3/2 MoSi2(s) + Mo(N(CH3)2)4(g) → Si3N4(s) + 5/2 MoC(s) + H2(g) + 11/2 CH4(g)", "electronic energy, and free energy at 200, 300 and 400 °C with each gas at 1 bar, in eV": {"rev-vdW-DF2": [-10.64, -14.17, -14.76, -15.35], "r²SCAN+rVV10": [-11.42, -14.95, -15.54, -16.13], "optB88-vdW": [-11.18, -14.71, -15.3, -15.88], "RPBE": [-9.07, -12.6, -13.19, -13.77]}}, "Si2H6": {"reaction": "Si2H6(g) → 2 Si(s) + 3 H2(g)", "electronic energy, and free energy at 200, 300 and 400 °C with each gas at 1 bar, in eV": {"rev-vdW-DF2": [-0.58, -1.56, -1.74, -1.92], "r²SCAN+rVV10": [-0.48, -1.46, -1.64, -1.82], "optB88-vdW": [-0.52, -1.49, -1.67, -1.86], "RPBE": [-0.12, -1.1, -1.28, -1.46]}}}, "decomposition_in_the_gas": {"method": "Single points in Gaussian bases in our DFT code, on PBE0-D3(BJ) structures, for the single steps that a search with the learned potential OrbMol-v2 found likeliest. Saddles have transition-state theory's rates, and bonds that break without one a ceiling, from rejoining at every collision. The rates are for 10 Pa of the vapour in 100 Pa of N2, and are forward ones alone, so less is lost where the products rejoin. Surfaces, chains and routes of several steps aren't counted, and can be far faster. Against 5 measured rates of silanes' and aluminium alkyls' eliminations at high pressure, the rates were off by a mean factor of 18.1 in ωB97M-V, 19.8 in PBE0-D3(BJ) and 86.0 in r²SCAN-D4. As free-energy barriers, in ωB97M-V, 8 differences between them of over 0.2 eV (0.68 on average) were 29% off, and 100% had the right sign. So ωB97M-V missed our pass mark (tenfold, with differences under 50% off and 85% right in sign). No transition metal's rate was checked, nor the slowing at low pressure. These rates aren't in the simulation.", "Mo(N(CH3)2)4": {"fastest_at_400_°C": "Mo(N(CH3)2)4 → Mo(N(CH3)2)3(CH3N) + CH3", "log10 of a ceiling on the calculated channels' forward rate per second at 200, 300 and 400 °C": {"ωB97M-V": [-1.0, 2.5, 5.1], "PBE0-D3(BJ)": [0.7, 4.1, 6.2], "r²SCAN-D4": [4.8, 6.6, 6.8], "ωB97M(2)": [0.7, 4.1, 6.2]}}, "Si2H6": {"fastest_at_400_°C": "Si2H6 → SiH4 + SiH2", "doubts": ["Some of these results are doubtful; see the notes after them."], "log10 of the calculated channels' forward rate per second at 200, 300 and 400 °C": {"ωB97M-V": [-7.6, -3.8, -1.2], "PBE0-D3(BJ)": [-9.8, -5.4, -2.5], "r²SCAN-D4": [-9.9, -5.5, -2.6], "ωB97M(2)": [-8.0, -4.1, -1.5], "CCSD(T)": [-8.0, -4.1, -1.5]}, "notes_on_the_results": {"doubts": ["This molecule is one of the check's. At 327 °C and high pressure, ωB97M-V's rate for single molecules is 25 times too fast."]}}}}, "simulated_growth": {"about": "Simulated every 25 °C. Growth is the metal's atoms a nm² in the last cycle, and counts from 0.15. It's unlimited, as in chemical vapour deposition, if it's over 30 or if a dose of the precursor by itself still deposits over a quarter as much after 200 to 1,900 s of it, on the shared steps, which lack any traps or routes that this cycle's add. That deposit may then still be changing, by tenfold or more. What one reactant deposits otherwise is named at about that share, and etching is a net loss of the metal. Such rates assume an endless supply of gas. Self-limited growth needn't be saturated, since the cycle may clear the residues that stop a reactant by itself. A window is where growth is self-limited, the metal's share of the deposit is within 9 at.% of the film's, the precursor doesn't go on depositing with its residues, and no foreign solid is named. One is named only if it's favoured at the end of every dose (in unlimited growth, of the precursor's), among the elements and the incomplete set of compounds, nearly all binary, that were calculated. The face also has to hold over one atom a nm² of each of its foreign elements, even if only in whole ligands, so a solid may be favoured within a window too. Of several, the one that gains most for each of its atoms is named, though another may be more stable. All four functionals put every checked deposition from a halide, a carbonyl or RuO4 too far uphill, by about half of its enthalpy's mean size, so a lack of growth, or etching, may be false even where they agree.", "doubt": "Any metal from the precursor by itself grows at this compound face's rates, though it would soon cover the face, so such growth may be false. The precursor's carbon has no sink in the model's main runs, so any that stays shuts the face, and limits the growth by assumption. A lack of deposition by the precursor alone, or a window's upper end, is therefore no sign that it's stable. In the other limit, if its carbon can also become graphite with no barrier, which may be too easy, the precursor alone first goes on depositing at 50 °C in rev-vdW-DF2. Only bare C atoms and chains become graphite, so any other fragments can jam the face, and delay that by over 100 K. Near or below the simulated amounts of N*, DFT's layers rebuild the face or react, so their saturation is unsure, and a real face may go on reacting.", "rev-vdW-DF2": {"outcomes": {"50 °C": "self-limited growth, off the film's composition", "75 °C": "unlimited growth", "100 °C": "unlimited growth, with solid C favoured", "125 to 150 °C": "unlimited growth, off the film's composition, with solid MoC favoured", "175 to 200 °C": "unlimited growth, off the film's composition, with solid Mo2C favoured", "225 to 250 °C": "unlimited growth, off the film's composition", "275 to 325 °C": "unlimited growth, off the film's composition, with solid Mo2C favoured", "350 °C": "unlimited growth, off the film's composition, with solid MoC favoured", "375 to 425 °C": "unlimited growth, off the film's composition, with solid MoC favoured; the precursor by itself deposits more if its residues can form Mo2N", "450 °C": "unlimited growth, with solid MoC favoured; the precursor by itself deposits more if its residues can form Mo2N", "475 °C": "unlimited growth, with solid MoN favoured; a dose converts or removes nearly all of the main solid within reach, so the amounts may depend on that assumed depth; the precursor by itself deposits more if its residues can form Mo2N", "500 to 575 °C": "unlimited growth, with solid Mo2N favoured; a dose converts or removes nearly all of the main solid within reach, so the amounts may depend on that assumed depth; the precursor by itself deposits more if its residues can form Mo2N", "600 °C": "unlimited growth, with solid Mo2N favoured; the precursor by itself deposits more if its residues can form Mo2N", "625 to 650 °C": "unlimited growth, with solid Mo2N favoured; the precursor by itself deposits more if its residues can form Mo2C"}, "°C": [100, 150, 200, 250, 350, 400]}, "r²SCAN+rVV10": {"outcomes": {"125 °C": "unlimited growth, off the film's composition, with solid Mo2C favoured", "150 to 175 °C": "unlimited growth, off the film's composition, with solid MoC favoured", "200 to 325 °C": "unlimited growth, off the film's composition", "350 to 375 °C": "unlimited growth, off the film's composition, with solid Mo2C favoured", "400 to 575 °C": "unlimited growth, off the film's composition, with solid MoC favoured", "600 to 650 °C": "unlimited growth, with solid Si3N4 favoured; a dose converts or removes nearly all of the main solid within reach, so the amounts may depend on that assumed depth; the precursor by itself deposits more if its residues can form Mo2N"}, "°C": [100, 150, 200, 250, 350, 400], "Si in a cycle": [810]}, "optB88-vdW": {"outcomes": {"50 °C": "unlimited growth, off the film's composition", "75 °C": "unlimited growth, with solid Si3N4 favoured", "100 °C": "unlimited growth, off the film's composition, with solid Si3N4 favoured", "125 to 225 °C": "unlimited growth, off the film's composition, with solid MoC favoured", "250 °C": "unlimited growth, off the film's composition, with solid Mo2C favoured", "275 °C": "unlimited growth, off the film's composition, with solid MoC favoured; a dose converts or removes nearly all of the main solid within reach, so the amounts may depend on that assumed depth; the precursor by itself deposits more if its residues can form Mo2N", "300 to 375 °C": "unlimited growth, with solid MoC favoured; a dose converts or removes nearly all of the main solid within reach, so the amounts may depend on that assumed depth; the precursor by itself deposits more if its residues can form Mo2N", "400 to 450 °C": "unlimited growth, with solid Si3N4 favoured; a dose converts or removes nearly all of the main solid within reach, so the amounts may depend on that assumed depth; the precursor by itself deposits more if its residues can form Mo2N", "475 to 525 °C": "unlimited growth, with solid Si3N4 favoured; the precursor by itself deposits more if its residues can form Mo2N", "550 to 650 °C": "unlimited growth, with solid Si3N4 favoured; a dose converts or removes nearly all of the main solid within reach, so the amounts may depend on that assumed depth; the precursor by itself deposits more if its residues can form Mo2N"}, "°C": [100, 150, 200, 250, 350, 400], "Mo in a cycle": [5000], "Si in a cycle": [6800], "still_changing_in_the_last_cycle": "150 to 175 °C"}, "RPBE": {"outcomes": {"50 to 650 °C": "no growth of MoSi2"}, "°C": [100, 150, 200, 250, 350, 400], "Mo in a cycle": [0, 0, 0, 0, 0, 0, 0], "Si in a cycle": [0, 0, 0, 0, 0, 0, 0], "Mo from the precursor alone, with no sink for its carbon": [0, 0, 0, 0, 0, 0, 0], "Mo from the precursor alone, if its residues can form solids, and its carbon graphite, with no barrier": [0, 0, 0, 0, 0, 0, 0], "still_changing_in_the_last_cycle": "250 °C", "C left in broken ligands by its first dose": [0, 0, 0, 0, 0, 0, 0], "at_400_°C_where_the_cycles_give_no_growth": {"left_on_each_nm2": {"Si*": 4.2}}}, "rev-vdW-DF2, if every adsorbate crowds every other": {"50 to 75 °C": "no growth of MoSi2", "100 to 300 °C": "unlimited growth, off the film's composition", "325 °C": "unlimited growth, off the film's composition, with solid Mo2C favoured", "350 to 375 °C": "unlimited growth, off the film's composition, with solid MoC favoured", "400 to 475 °C": "unlimited growth, off the film's composition, with solid MoC favoured; the precursor by itself deposits more if its residues can form Mo2N", "500 to 525 °C": "unlimited growth, off the film's composition, with solid Mo2N favoured; the precursor by itself deposits more if its residues can form Mo2N", "550 °C": "unlimited growth, with solid Mo2N favoured; the precursor by itself deposits more if its residues can form Mo2N", "575 to 600 °C": "no growth of MoSi2; the precursor by itself deposits more if its residues can form Mo2N", "625 to 650 °C": "no growth of MoSi2; the precursor by itself deposits more if its residues can form Mo2C"}}, "one_simulated_cycle": {"about": "Cycle 36 of rev-vdW-DF2's simulation at 50 °C, on each nm². Only the largest amounts are given.", "doses": [{"dose": "Mo(N(CH3)2)4", "gases_given_off_less_taken_up": {"CH3NCH2(g)": 2.0, "HN(CH3)2(g)": 1.9, "Mo(N(CH3)2)4(g)": -1.8, "H2(g)": 0.19}, "left_after_its_purge": {"H*": 16, "SiN(CH3)2*": 2.1, "SiHN(CH3)2*": 1.7, "Mo(N(CH3)2)*": 1.7, "N(CH3)2*": 1.1, "Mo(N(CH3)2)2*": 0.22}, "change_in_solids": {"MoSi2(s)": -0.19, "Mo5Si3(s)": 0.12}}, {"dose": "Si2H6", "gases_given_off_less_taken_up": {"HN(CH3)2(g)": 3.1, "Si2H6(g)": -0.58, "H2(g)": 0.055}, "left_after_its_purge": {"H*": 15, "SiN(CH3)2*": 1.9, "SiH*": 0.92, "N(CH3)2*": 0.92, "SiHN(CH3)2*": 0.67}, "change_in_solids": {"Mo5Si3(s)": 0.22}}]}, "simulated_window_up_to_400_°C": {"rev-vdW-DF2": "none", "r²SCAN+rVV10": "none", "optB88-vdW": "none", "RPBE": "none", "agreement": "No functional has one.", "rev-vdW-DF2, if every adsorbate crowds every other": "none", "self-limited growth, without the window's other conditions": {"rev-vdW-DF2": "50 °C", "r²SCAN+rVV10": "none", "optB88-vdW": "none", "RPBE": "none"}}}